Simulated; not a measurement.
{"formula": "CsSnI3", "space_group": "Pnma", "property": "the gap in a hybrid made for molecules, with unscreened exchange at long range", "method": {"name": "a long-range corrected hybrid, starting from the crystal as relaxed in r²SCAN+rVV10", "program": "dft", "settings": {"hybrid": "LC-wPBE"}, "run_in": "LC-ωPBE", "as_run": ["The DFT code calculated the crystal as relaxed in r²SCAN+rVV10, with no atom moved, in LC-ωPBE, which has no exact exchange at short range and 100% at long range, on PBE."], "in_general": "CAM-B3LYP (Yanai et al., 2004) and LC-ωPBE (Vydrov and Scuseria, 2006) lack a crystal's screening. Spin–orbit coupling and zero-point motion are left out. Allowing for those, in our tests CAM-B3LYP's gaps were 1 to 3 eV too wide in semiconductors and main-group oxides, and LC-ωPBE's 4 to 5, reaching 5 and 7 with partly filled d shells. CAM-B3LYP was within about 1 eV in alkali halides and alkaline-earth fluorides. The DFT code gives the levels and the moments. Our own scripts find the band edges, taking levels between the k-mesh's points from a like hybrid of shorter range.", "caveats": ["Spin–orbit coupling, which is left out, may narrow this gap. In our tests on 207 iodides, pooled over methods from PBE and r²SCAN to hybrids and G₀W₀, it took 0.2 eV off the gap in the median, and up to 0.5.", "Two forms have this group. This is the black perovskite, and the yellow form is calculated apart."]}, "notes": ["The DFT code calculated the crystal as relaxed in r²SCAN+rVV10, with no atom moved, in LC-ωPBE, which has no exact exchange at short range and 100% at long range, on PBE."], "values": {"band_gap_by_LC-ωPBE_in_eV": 4.7}, "structure": {"cell": {"a": 8.816, "b": 12.326, "c": 8.381}, "sites": [["Cs", "4c", 0.07, 0.25, 0.526], ["Sn", "4a", 0, 0, 0], ["I", "4c", 0.0018, 0.25, 0.0623], ["I", "8d", 0.1992, 0.5311, 0.3055]], "relaxed_in": "r²SCAN+rVV10", "starting_structure": "a calculated one from the Materials Project"}, "notes_on_the_results": {"notes": ["Band gap (LC-ωPBE): 4.70 eV, direct, at Γ. Spin–orbit coupling, which is left out, may narrow this gap. In our tests on 207 iodides, pooled over methods from PBE and r²SCAN to hybrids and G₀W₀, it took 0.2 eV off the gap in the median, and up to 0.5. r²SCAN+rVV10's own gap is 0.81 eV, and direct."]}, "run_times": {"this_calculation": ["LC-ωPBE single point (20 atoms, 12 k-points): 3.3 min on 32 vCPUs (AMD EPYC).", "The DFT code, double-range-separated hybrid single point with band energies (20 atoms, 12 k-points, bands at 4 k-points): 2.7 min on 32 vCPUs (AMD EPYC).", "Together these used 3.2 vCPU-hours."]}}